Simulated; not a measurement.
{"formula": "ZrV2Pd4As4", "space_group": "Pm", "property": "band gap", "method": {"name": "HSE06, without phonons or spin–orbit coupling", "program": "dft", "known_error": "In our tests HSE06 closed several narrow gaps, of up to 0.3 eV, and an optical one of 0.75 eV. A zero can also be false where the real crystal has a lower symmetry."}, "notes": ["The run keeps the crystal's symmetry, so it could miss a gap that needs orbitals or charges to order.", "The remaining notes are on the crystal's structure and ground state.", "r²SCAN can give a metal moments that are too large, or that the real one lacks, and can choose the wrong order."], "values": {"band_gap_eV": 0.0}, "structure": {"cell": {"a": 6.28, "b": 3.94, "c": 7.544, "beta": 90.5}, "sites": [["Zr", "1a", 0, 0, 0], ["V", "1b", 0.0805, 0.5, 0.3777], ["V", "1b", 0.5751, 0.5, 0.5006], ["Pd", "1a", 0.3845, 0, 0.2542], ["Pd", "1a", 0.8973, 0, 0.6234], ["Pd", "1b", 0.1845, 0.5, 0.744], ["Pd", "1b", 0.6846, 0.5, 0.1191], ["As", "1a", 0.3162, 0, 0.5743], ["As", "1a", 0.7926, 0, 0.3143], ["As", "1b", 0.287, 0.5, 0.0698], ["As", "1b", 0.7606, 0.5, 0.797]], "relaxed_in": "r²SCAN", "starting_structure": "a calculated one from the Open Quantum Materials Database"}, "ground_state": {"method": "r²SCAN", "program": "dft", "energy_above_hull_meV_per_atom": 68, "band_gap_eV": 0.0, "magnetic_order": "antiferromagnetic"}, "run_times": {"this_property": ["HSE06 single point with band energies (22 atoms, 48 k-points, bands at 10 k-points, spin-polarised): 5.6 min on 32 vCPUs (Intel Xeon).", "HSE06 single point (22 atoms, 48 k-points, spin-polarised): 5.0 min on 32 vCPUs (Intel Xeon).", "Together these used 5.6 vCPU-hours."]}}